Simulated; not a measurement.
{"formula": "Ru3Al2B2", "space_group": "Cmmm", "property": "orbital make-up of the electronic states", "method": {"name": "r²SCAN, with Löwdin's projections of the states", "program": "our DFT code", "known_error": "In our tests on 61 crystals, our DFT code and VASP agreed within 0.05 eV on a centre and 1 point on a share nine times in ten, but another choice of orbitals often changes a share by 10 to 60% of itself, and typically moves a centre by 0.1 eV, or by 0.3 for an early metal's d and 0.7 for a metal's p."}, "notes": ["Our DFT code projects the states on free atoms' orbitals, made orthogonal by Löwdin's method, and our own script averages over energy, so counts and shares are approximate.", "A shell's centre is the mean energy of the middle 80% of its filled states, over all its element's atoms, and its marks are the means around their 10% and 90% points. Its count includes its share of the bonds, so a formally empty shell has one too.", "Energies are from the Fermi level, and states are counted down to −12 eV, or −17 for Al 3p and B 2p. A shell may have gaps between its marks, so its centre is a mean and needn't be a level. Weight in a distant band can pull a mark far out, and the centre too.", "Densities of states are of both spins, and are converged to about 5%, except beside narrow peaks and in dips. Those at the Fermi level are averaged over about 0.1 eV, so beside a steep edge they take in its tail.", "The rest of the states lies in shells that aren't named, such as most elements' outer s, or in no orbital, as between the atoms. Most metals' empty p shells aren't projected on, so their neighbours' counts and shares take in part of that weight."], "structure": {"cell": {"a": 3.022, "b": 17.645, "c": 2.921}, "sites": [["Ru", "2a", 0, 0, 0], ["Ru", "4i", 0, 0.1749, 0], ["Al", "4j", 0, 0.4211, 0.5], ["B", "4j", 0, 0.2779, 0.5]], "relaxed_in": "r²SCAN", "starting_structure": "a calculated one from the Materials Project"}, "values": {"filled_shells": {"Ru 4d": {"electrons_per_atom": 7.4, "centre_eV": -3.38, "lower_mark_eV": -6.7, "upper_mark_eV": -1.1}, "Al 3p": {"electrons_per_atom": 1.9, "centre_eV": -4.68, "lower_mark_eV": -8.3, "upper_mark_eV": -1.7}, "B 2p": {"electrons_per_atom": 2.4, "centre_eV": -6.46, "lower_mark_eV": -10.7, "upper_mark_eV": -2.7}}, "states_at_the_fermi_level_per_eV_per_atom": 0.35, "mean_states_per_eV_per_atom_in_ranges_from_the_fermi_level": {"−1.5 to 0 eV": 0.43, "−0.3 to 0 eV": 0.28, "0 to 0.3 eV": 0.48, "0 to 1.5 eV": 0.43}, "shares_at_the_fermi_level_percent": {"Ru 4d": 78, "B 2p": 11, "Al 3p": 7, "the rest": 4}, "states_at_the_fermi_level_per_eV_per_atom_of_its_element": {"Ru 4d": 0.64, "Al 3p": 0.082, "B 2p": 0.14}}, "ground_state": {"method": "r²SCAN", "program": "our DFT code", "energy_above_hull_meV_per_atom": 81, "magnetic_order": "none"}, "notes_on_the_results": {"notes": ["Within 1.5 eV of the Fermi level the density of states, per eV and atom and averaged over about 0.1 eV, is highest (0.81) at the lower end of that range. Within 1.5 eV of the Fermi level it is lowest (0.21) at +1.45 eV."]}, "run_times": {"this_property": ["Our DFT code, r²SCAN single point with density of states (7 atoms, 12×12×12 k-mesh, 22×22×22 k-mesh for the density of states): 23 s on 16 vCPUs (AMD EPYC)."]}}